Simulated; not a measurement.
{"formula": "C10H12CdN4O4", "space_group": "P-1", "property": "Seebeck coefficient against doping and temperature", "of": {"carriers": "holes"}, "method": {"name": "Boltzmann equation at a constant relaxation time, on HSE06's bands with spin–orbit coupling, as our own script fitted them to its levels and r²SCAN's", "program": "The DFT code and BoltzTraP2 26.3.1", "known_error": "In our only tests with gaps over 1 eV in r²SCAN, on three oxides and TiCoSb, whose gaps reach 2.2 eV, it fell short of all 14 measured coefficients, typically by a third. Our checks add no k-points between the lines that a note describes, so a value can occasionally be off by several times what they show, above all where many bands cross near an edge, as in a supercell."}, "notes": ["Each mass is that of one parabolic band with as many holes and the same conductivity or Seebeck coefficient.", "The values without an axis are for grains of all orientations side by side. In so low a symmetry the axes are the conductivity's principal ones, which are found anew at each doping and temperature.", "While one sign of carrier conducts, the coefficient depends on how the relaxation time changes with energy, and not on its length. The second set of values has scattering in proportion to the density of states, which in doped crystals missed measurements by more, nearly always falling short, and sometimes had the wrong sign.", "The highest power factor is sought among the dopings of 10¹⁷ to 10²¹ per cm³ that give the coefficient the carriers' own sign, and leave the Fermi level within 0.5 eV of the gap.", "Doping only moves the Fermi level in the static crystal's bands, which is crude at 10²¹ per cm³. Phonon drag and polarons are left out, and whether the crystal can be so doped or so heated isn't calculated.", "The remaining notes are on the crystal's structure and ground state.", "The gap in r²SCAN+rVV10 is typically 20 to 30% too narrow, by our tests."], "caution": "Some of these results are doubtful; see the notes after them.", "values": {"net_doping_per_cm3": [1e+18, 1e+19, 1e+20, 1e+21], "seebeck_coefficient_microvolt_per_K": {"300 K": [747, 548, 349, 139], "600 K": [753, 554, 355, 144], "900 K": [759, 560, 360, 151]}, "seebeck_coefficient_with_scattering_by_density_of_states_microvolt_per_K": {"300 K": [744, 546, 347, 141], "600 K": [757, 558, 359, 149], "900 K": [790, 592, 393, 194]}, "seebeck_coefficient_by_axis_microvolt_per_K": {"best conducting": {"300 K": [738, 539, 340, 129], "600 K": [747, 548, 349, 137], "900 K": [750, 552, 352, 140]}, "second": {"300 K": [764, 565, 366, 158], "600 K": [764, 565, 365, 155], "900 K": [776, 578, 379, 173]}, "third": {"300 K": [767, 568, 369, 160], "600 K": [764, 566, 366, 155], "900 K": [762, 564, 364, 153]}}, "conductivity_over_relaxation_time_1e18_per_ohm_m_s": {"300 K": [0.00066, 0.0065, 0.064, 0.54], "600 K": [0.00033, 0.0033, 0.033, 0.28], "900 K": [0.00022, 0.0022, 0.022, 0.19]}, "conductivity_over_relaxation_time_by_axis_1e18_per_ohm_m_s": {"best conducting": {"300 K": [0.0013, 0.013, 0.13, 1.1], "600 K": [0.00064, 0.0064, 0.063, 0.52], "900 K": [0.00042, 0.0042, 0.041, 0.35]}, "second": {"300 K": [0.00045, 0.0045, 0.045, 0.4], "600 K": [0.00026, 0.0026, 0.026, 0.22], "900 K": [0.00018, 0.0018, 0.018, 0.16]}, "third": {"300 K": [0.00018, 0.0018, 0.018, 0.16], "600 K": [0.00011, 0.0011, 0.01, 0.092], "900 K": [7.4e-05, 0.00074, 0.0073, 0.064]}}, "fermi_level_below_the_valence_band_top_eV": {"300 K": [-0.2, -0.14, -0.08, -0.01], "600 K": [-0.42, -0.3, -0.18, -0.06], "900 K": [-0.65, -0.47, -0.29, -0.1]}, "conductivity_mass_in_electron_masses": {"300 K": [43, 43, 44, 52], "600 K": [84, 84, 86, 100], "900 K": [130, 130, 130, 150]}, "seebeck_mass_in_electron_masses": {"300 K": [7.1, 7.1, 7.0, 5.5], "600 K": [3.7, 3.7, 3.7, 2.9], "900 K": [2.6, 2.6, 2.5, 2.0]}, "highest_power_factor_over_relaxation_time_1e10_W_per_m_K2_s": {"300 K": 1.3, "600 K": 0.68, "900 K": 0.49}, "doping_at_that_power_factor_per_cm3": {"300 K": 5e+20, "600 K": 5e+20, "900 K": 6e+20}, "seebeck_coefficient_at_that_power_factor_microvolt_per_K": {"300 K": 205, "600 K": 207, "900 K": 206}, "gap_of_these_bands_eV": 4.93}, "structure": {"cell": {"a": 5.011, "b": 6.731, "c": 10.36, "alpha": 74.21, "beta": 84.81, "gamma": 68.72}, "sites": [["Cd", "1a", 0, 0, 0], ["C", "2i", 0.0427, 0.0159, 0.4304], ["C", "2i", 0.0324, 0.0615, 0.669], ["C", "2i", 0.2157, 0.133, 0.3636], ["C", "2i", 0.3647, 0.319, 0.9058], ["C", "2i", 0.456, 0.4723, 0.7907], ["O", "2i", 0.133, 0.2934, 0.8931], ["O", "2i", 0.4786, 0.7725, 0.9891], ["N", "2i", 0.0842, 0.0047, 0.2141], ["N", "2i", 0.2334, 0.1225, 0.2355], ["H", "2i", 0.1632, 0.1607, 0.6626], ["H", "2i", 0.3289, 0.6403, 0.7959], ["H", "2i", 0.3246, 0.2211, 0.3983], ["H", "2i", 0.3483, 0.1813, 0.1542], ["H", "2i", 0.3183, 0.5534, 0.2013], ["H", "2i", 0.5922, 0.5469, 0.3049]], "relaxed_in": "r²SCAN+rVV10", "starting_structure": "a measured one from the Crystallography Open Database"}, "ground_state": {"method": "r²SCAN+rVV10", "program": "dft", "energy_above_hull_meV_per_atom": 179, "magnetic_order": "none"}, "notes_on_the_results": {"notes": ["The holes are so heavy that they may hop rather than move in bands, which the calculation assumes.", "The bands are r²SCAN's, corrected by a fit to HSE06's own levels at 40 k-points. Near the edges the fit misses a point that is left out of it by about 5 meV, on average.", "The bands have a gap of 4.93 eV, against a gap of 4.17 eV in r²SCAN with spin–orbit coupling.", "Within 0.3 eV of their top, the valence bands have maxima at the zone-boundary point k = (0, 0.5, 0) (one valley). Here k is in the reciprocal axes of the conventional cell. Valleys with a barrier of under 15 meV between them count as one. Where two bands cross, the interpolation can make the crossing look like a valley.", "The sums count the calculated bands' states within 1.2 eV of the band edges, with BoltzTraP2's limit on the Fermi function's argument (fd._FD_XMAX) set to 60. For the second set, our script finds the mean squared velocity at each energy in bins of 0.005 meV, on up to eight randomly shifted k-meshes.", "BoltzTraP2 interpolated the bands from 292 k-points that symmetry leaves distinct, and misses further points near the edges by about 1 meV. The crystal's lattice planes lie up to 10.0 Å apart, so each k-point near a band edge was put on a line of 12 across the zone, at right angles to those planes. As a check, the sums were repeated with lines of half as many, and with a Fourier series that is smoother from one line to the next, each time with other random shifts. That changes the given tables of Seebeck coefficients and conductivities by 1% or less, with a coefficient's size taken as at least 86 μV/K and at most 500.", "The remaining notes are on the crystal's structure and ground state.", "Its volume ends 7% smaller and its cell's b ends 7% shorter than in the measured structure from which it began. The calculation leaves out thermal and zero-point expansion."]}, "run_times": {"this_property": ["r²SCAN single point (31 atoms, 30 k-points): 12 s on 4 vCPUs (AMD EPYC).", "r²SCAN single point (31 atoms, 144 k-points): 13 s on 16 vCPUs (AMD EPYC).", "r²SCAN single point with band energies, 2 runs (31 atoms, 30 k-points): 7 s (bands at 29 k-points) and 16 s (bands at 129 k-points) on 16 vCPUs (AMD EPYC).", "r²SCAN+SOC single point with band energies, 3 runs (31 atoms, 30 k-points): from 16 s (bands at 10 k-points) to 45 s (bands at 74 k-points) on 16 vCPUs (AMD EPYC), summing to 81 s.", "Gaussian-process model of a hybrid's correction to the bands, 3 runs: 1 s each on 4 vCPUs (Intel Xeon), summing to 3 s.", "HSE06+SOC single point with band energies, 2 runs (31 atoms, 18 k-points, light settings): 93 s (bands at 12 k-points) and 2.1 min (bands at 18 k-points) on 16 vCPUs (AMD EPYC).", "r²SCAN+SOC single point with band energies, 2 runs (31 atoms, 30 k-points, bands at 112 k-points): 51 s to 2.7 min each on 16 vCPUs (Intel Xeon).", "BoltzTraP2, band interpolation and Boltzmann transport, 3 runs (31 atoms, 8 bands): from 8 s (148 irreducible k-points) to 14 s (292 irreducible k-points) on 4 vCPUs (AMD EPYC), summing to 31 s.", "BoltzTraP2, band interpolation and search for valleys (31 atoms, 8 bands, 74 irreducible k-points): 3 s on 4 vCPUs (AMD EPYC).", "Together these used 2.5 vCPU-hours."]}}